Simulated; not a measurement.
{"formula": "FeSe2", "space_group": "Pnnm", "property": "quasiparticle band gap", "method": {"name": "G₀W₀ from r²SCAN with the DFT code's correction for the incomplete basis, without phonons or spin–orbit coupling, but for the values that name the coupling", "program": "The DFT code, with the basis correction from", "known_error": "In our tests on 9 compounds of Fe, Co or Ni, G₀W₀ from r²SCAN with the basis correction and the self-energy's diagonal alone missed 9 measured band gaps by 0.3 eV on average (by 35% in the median) and by 0.4 at worst, and was too wide in 8 and too narrow in 1. Spin–orbit coupling was included in 7 of those tests."}, "notes": ["If the gap lies between d levels of Fe, it is among the least sure in GW, and can change by over 0.5 eV with the functional that GW starts from.", "For the gap with spin–orbit coupling, each band edge is moved as the coupling moves it in r²SCAN.", "Coordinates of k are in the reciprocal axes of the conventional cell."], "values": {"band_gap_eV": 0.9, "gap_type": "indirect", "valence_top_at": "near k = (0.4, 0, 0)", "conduction_bottom_at": "zone-boundary point k = (0, 0.5, 0.5)", "least_direct_gap_eV": 1.32, "least_direct_gap_at": "near k = (0.38, 0.14, 0.2)", "numerical_error_eV": 0.25, "quasiparticle_weight_at_valence_top": 0.71, "quasiparticle_weight_at_conduction_bottom": 0.67, "gap_between_the_same_states_in_r²SCAN_eV": 0.8, "gap_between_the_same_states_with_bare_exchange_eV": 9.2, "band_gap_with_spin_orbit_eV": 0.88, "least_direct_gap_with_spin_orbit_eV": 1.34}, "measured": ["Measured: band gap 1.0 eV (orthorhombic).", "Measured: band gap 0.9 eV."], "structure": {"cell": {"a": 4.783, "b": 5.759, "c": 3.583}, "sites": [["Fe", "2a", 0, 0, 0], ["Se", "4g", 0.2133, 0.3697, 0]], "relaxed_in": "r²SCAN", "starting_structure": "a measured one from the Crystallography Open Database"}, "ground_state": {"method": "r²SCAN", "program": "dft", "energy_above_hull_meV_per_atom": null, "band_gap_eV": 0.79, "magnetic_order": "none"}, "notes_on_the_results": {"notes": ["On 128 k-points, with the screening and the empty bands cut off at 100 eV, G₀W₀'s gap is an unconverged 1.29 eV between the final edge states. Extrapolating the mesh, from 64 and 128 points, changes that by 0.00 eV. The DFT code's own correction for the incomplete basis, taken from two further runs on that finer mesh, one without it and one with it and with the program's own choice of bands and screening cutoff, changes it by −0.38 eV. An edge lies between the mesh's points, where the correction is interpolated. The numerical error is about ±0.25 eV, mostly from the basis. The basis's share of that error isn't measured for this crystal, but is taken as 40% of the correction, and at least 0.25 eV.", "The compact d levels of Fe converge very slowly with the basis in GW, so where they form a band edge, the gap rests on the DFT code's correction for that basis, and may be off by a few tenths of an eV.", "As is usual, this G₀W₀ takes only the self-energy's diagonal, and linearises the quasiparticle equation. The weights Z are from the runs without the basis correction.", "The DFT code gives the quasiparticle levels and their correction for the basis, and our own scripts extrapolate them in k-points and interpolate them onto a denser mesh of k-points."]}, "run_times": {"this_property": ["G₀W₀@r²SCAN quasiparticle energies with their ground state (6 atoms, 64 k-points, 272 bands, 100 eV screening cutoff): 32 s on 4 vCPUs (AMD EPYC).", "G₀W₀@r²SCAN quasiparticle energies with their ground state (6 atoms, 128 k-points, 272 bands, 100 eV screening cutoff): 23 s on 16 vCPUs (AMD EPYC).", "r²SCAN single point with band energies, 2 runs (6 atoms, 240 k-points): 7 s (bands at 1 k-point) and 9 s (bands at 33 k-points) on 4 vCPUs (AMD EPYC).", "G₀W₀@r²SCAN quasiparticle energies without the basis correction, with their ground state (6 atoms, 128 k-points, 272 bands, 100 eV screening cutoff): 59 s on 4 vCPUs (Intel Xeon).", "G₀W₀@r²SCAN quasiparticle energies with the basis correction, with their ground state (6 atoms, 128 k-points, 205 bands, 100 eV screening cutoff): 59 s on 4 vCPUs (Intel Xeon).", "r²SCAN+SOC single point with band energies (6 atoms, 160 k-points, with a search for the band edges over many further k-points): 7 s on 16 vCPUs (AMD EPYC).", "Together these used 19 vCPU-minutes."]}}